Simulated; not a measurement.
{"formula": "TaCr", "space_group": "P6_3/mmc", "property": "orbital make-up of the electronic states", "method": {"name": "r²SCAN, with Löwdin's projections of the states", "program": "our DFT code", "known_error": "In our tests on 61 crystals, our DFT code and VASP agreed within 0.05 eV on a centre and 1 point on a share nine times in ten, but another choice of orbitals often changes a share by 10 to 60% of itself, and typically moves a centre by 0.1 eV, or by 0.3 for an early metal's d and 0.7 for a metal's p."}, "notes": ["Our DFT code projects the states on free atoms' orbitals, made orthogonal by Löwdin's method, and our own script averages over energy, so counts and shares are approximate.", "A shell's centre is the mean energy of the middle 80% of its filled states, over all its element's atoms, and its marks are the means around their 10% and 90% points. Its count includes its share of the bonds, so a formally empty shell has one too.", "Energies are from the Fermi level, and states are counted down to −17 eV. A shell may have gaps between its marks, so its centre is a mean and needn't be a level. Weight in a distant band can pull a mark far out, and the centre too.", "Densities of states are of both spins, and are converged to about 5%, except beside narrow peaks and in dips. Those at the Fermi level are averaged over about 0.1 eV, so beside a steep edge they take in its tail.", "The rest of the states lies in shells that aren't named, such as most elements' outer s, or in no orbital, as between the atoms. Most metals' empty p shells aren't projected on, so their neighbours' counts and shares take in part of that weight.", "These states are calculated without spin–orbit coupling, which would split Ta 5d.", "The remaining notes are on the crystal's structure and ground state.", "r²SCAN puts the magnetic metals Cr, Fe and Co too low in energy beside many of their compounds, so one that has been made can seem unstable, most of all where that element is among its competing phases.", "r²SCAN can give a metal moments that are too large, or that the real one lacks, and can choose the wrong order."], "caution": "The crystal's structure or ground state is in some doubt; see the notes after the results.", "values": {"filled_shells": {"Ta 5d": {"electrons_per_atom": 4.0, "centre_eV": -2.35, "lower_mark_eV": -4.3, "upper_mark_eV": -0.9}, "Cr 3d": {"electrons_per_atom": 5.2, "centre_eV": -2.01, "lower_mark_eV": -3.9, "upper_mark_eV": -0.7}}, "states_at_the_fermi_level_per_eV_per_atom": 0.61, "mean_states_per_eV_per_atom_in_ranges_from_the_fermi_level": {"−1.5 to 0 eV": 0.99, "−0.3 to 0 eV": 0.58, "0 to 0.3 eV": 0.71, "0 to 1.5 eV": 1.17}, "shares_at_the_fermi_level_percent": {"Cr 3d": 59, "Ta 5d": 32, "the rest": 9}, "states_at_the_fermi_level_per_eV_per_atom_of_its_element": {"Ta 5d": 0.38, "Cr 3d": 0.72}}, "structure": {"cell": {"a": 4.987, "c": 16.713}, "sites": [["Ta", "4e", 0, 0, 0.0923], ["Ta", "4f", "1/3", "2/3", 0.1245], ["Ta", "4f", "1/3", "2/3", 0.6577], ["Cr", "6g", 0.5, 0, 0], ["Cr", "6h", 0.1581, 0.3162, 0.25]], "relaxed_in": "r²SCAN", "starting_structure": "a calculated one from the Open Quantum Materials Database"}, "ground_state": {"method": "r²SCAN", "program": "our DFT code", "energy_above_hull_meV_per_atom": 104, "magnetic_order": "ferrimagnetic", "kind_of_order_is_decided_in_this_method": false}, "notes_on_the_results": {"notes": ["Within 1.5 eV of the Fermi level the density of states, per eV and atom and averaged over about 0.1 eV, is highest (1.79) at the lower end of that range. Within 1.5 eV of the Fermi level it is lowest (0.46) at −0.50 eV.", "The remaining notes are on the crystal's structure and ground state.", "The magnetic order is undecided, since the lowest states are too close to rank with confidence.", "In its magnetic order, a distortion shifts atoms by up to 0.01 Å, which is averaged out in the structure that is given."]}, "run_times": {"this_property": ["Our DFT code, r²SCAN single point with density of states (24 atoms, 192 k-points, 900-point k-mesh for the density of states, spin-polarised): 7.1 min on 16 vCPUs (Intel Xeon)."]}}